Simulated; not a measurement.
{"formula": "CuAuSb4", "space_group": "P2_1/c", "property": "Bader charges", "method": {"name": "r²SCAN, with Bader's analysis of the density", "program": "our DFT code", "known_error": "In our tests on over 100 crystals, our DFT code's and VASP's mean charges of an element differed by 0.01 e in the median, and by about 0.3 e at most, in perchlorates, where our DFT code's match a calculation with all the electrons."}, "notes": ["Sites are numbered by element in the order of the structure's list, and are given only where an element's atoms differ by 0.05 e or more.", "A Bader charge is not an oxidation state: in a salt it's usually smaller, and in an alloy it also counts how the atoms share the space.", "Our own script averages the atoms' charges, and gives any maximum of the density on a bond between two like atoms of a non-metal or metalloid to those atoms.", "Electrons between the atoms, as in an electride, count as an atom's unless the density has a maximum there.", "The values leave out spin–orbit coupling."], "structure": {"cell": {"a": 6.598, "b": 6.581, "c": 6.584, "beta": 89.87}, "sites": [["Cu", "2a", 0, 0, 0], ["Au", "2d", 0.5, 0, 0.5], ["Sb", "4e", 0.1166, 0.132, 0.6312], ["Sb", "4e", 0.3636, 0.6194, 0.6207]], "relaxed_in": "r²SCAN", "starting_structure": "a calculated one from the Alexandria database"}, "values": {"mean_charges_e": {"Cu": -0.1, "Au": -0.69, "Sb": 0.2}, "charges_of_unlike_sites_e": {"Sb1": 0.14, "Sb2": 0.26}, "mean_basin_volumes_Å3": {"Cu": 14.9, "Au": 23.7, "Sb": 26.1}}, "ground_state": {"method": "r²SCAN", "program": "our DFT code", "energy_above_hull_meV_per_atom": 45, "magnetic_order": "none"}, "run_times": {"this_property": ["Our DFT code, r²SCAN single point with Bader charges (12 atoms, 320 k-points): 30 s on 16 vCPUs (AMD EPYC)."]}}